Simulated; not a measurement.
{"formula": "ZrTi3Ge2", "space_group": "I4mm", "property": "electric field gradients and quadrupole couplings", "method": {"name": "r²SCAN", "program": "dft", "known_error": "In our tests on 74 crystals, none a known magnet or with a U, 83 quadrupole couplings lay typically 10% from the measured ones, but small ones can be far off, and in four salts with nearly degenerate d orbitals Fe's Mössbauer splittings were mostly 1.6 to 3 times too large."}, "notes": ["The gradients are for atoms at rest. Vzz is the tensor's principal value of largest size. A coupling is the size of eQVzz/h, for the isotope's tabulated quadrupole moment Q (Stone, IAEA, INDC(NDS)-0833, 2021). A site's number counts its element's sites in the structure's order.", "The gradients are those of the magnetic state, whose order, uneven filling of the orbitals or slight distortion can give a site a gradient or an asymmetry that the structure's symmetry forbids. Where it makes a site's atoms differ, the largest is given. An NQR line leaves out the hyperfine field of that order, which would split it.", "The remaining notes are on the crystal's structure and ground state.", "r²SCAN can give a metal moments that are too large, or that the real one lacks, and can choose the wrong order."], "caution": "Some of these results are doubtful; see the notes after them.", "values": {"sites": {"Zr": {"Vzz_1e21_V_per_m2": -5.41, "asymmetry": 0.0, "isotope": "91Zr", "quadrupole_coupling_size_MHz": 23.0, "highest_NQR_line_MHz": 6.9}, "Ti1": {"Vzz_1e21_V_per_m2": -3.83, "asymmetry": 0.0, "Vzz_axis": "along c (towards a neighbouring Ge)", "isotope": "49Ti", "quadrupole_coupling_size_MHz": 22.9, "highest_NQR_line_MHz": 4.9}, "Ti2": {"Vzz_1e21_V_per_m2": 1.59, "asymmetry": 0.63, "Vzz_axis": "at right angles to c", "isotope": "49Ti", "quadrupole_coupling_size_MHz": 9.49, "highest_NQR_line_MHz": 1.95}, "Ge1": {"Vzz_1e21_V_per_m2": 0.94, "asymmetry": 0.0, "isotope": "73Ge", "quadrupole_coupling_size_MHz": 4.46, "highest_NQR_line_MHz": 0.744}, "Ge2": {"Vzz_1e21_V_per_m2": -3.86, "asymmetry": 0.0, "isotope": "73Ge", "quadrupole_coupling_size_MHz": 18.3, "highest_NQR_line_MHz": 3.05}}}, "structure": {"cell": {"a": 3.784, "c": 14.553}, "sites": [["Zr", "2a", 0, 0, 0], ["Ti", "2a", 0, 0, 0.3554], ["Ti", "4b", 0, 0.5, 0.1812], ["Ge", "2a", 0, 0, 0.5453], ["Ge", "2a", 0, 0, 0.8134]], "relaxed_in": "r²SCAN", "starting_structure": "a calculated one, made by putting other elements into a structure from the Materials Project or the Crystallography Open Database and relaxing it with the learned potential PET-OMat"}, "ground_state": {"method": "r²SCAN", "program": "dft", "energy_above_hull_meV_per_atom": 34, "magnetic_order": "antiferromagnetic"}, "notes_on_the_results": {"notes": ["At Zr, Ge1 and Ge2, a coarser mesh of k-points may change the gradient by up to a quarter, or by 0.04 × 10²¹ V/m² where it is small."]}, "run_times": {"this_property": ["r²SCAN single point with electric field gradients, 2 runs (12 atoms, spin-polarised): 32 s (864 k-points) and 39 s (486 k-points) on 16 vCPUs (AMD EPYC)."]}}